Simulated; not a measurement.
{"formula": "SrCu2In2", "space_group": "C2/m", "property": "plasma frequency and Fermi velocity", "method": {"name": "r²SCAN", "program": "The DFT code and BoltzTraP2 26.3.1", "known_error": "In our tests on 28 metals, its plasma frequencies missed the measured ones by 13% in the median and were mostly too high, most of all in the magnets Fe and FeSn, at 1.7 and 2.6 times the measured."}, "notes": ["BoltzTraP2 interpolated the bands from 1412 irreducible k-points. The sums over the Fermi surface are at 300 K, without spin–orbit coupling. The plasma frequency is Drude's, unscreened. All electrons are taken to have one mean free path λ, which isn't calculated. Correlations that make electrons heavier are left out."], "structure": {"cell": {"a": 10.794, "b": 4.326, "c": 5.025, "beta": 105.77}, "sites": [["Sr", "2a", 0, 0, 0], ["Cu", "4i", 0.265, 0, 0.8771], ["In", "4i", 0.3452, 0, 0.4223]], "relaxed_in": "r²SCAN", "starting_structure": "a calculated one from the Alexandria database"}, "values": {"plasma_frequency_eV": 5.3, "rms_fermi_velocity_1e5_m_per_s": 6.68, "resistivity_times_mean_free_path_1e-16_ohm_m2": 12.9, "lowest_plasma_frequency_eV": 4.68, "highest_plasma_frequency_eV": 5.67, "resistivity_times_mean_free_path_along_best_axis_1e-16_ohm_m2": 11.9, "resistivity_times_mean_free_path_along_worst_axis_1e-16_ohm_m2": 15.5}, "ground_state": {"method": "r²SCAN", "program": "dft", "energy_above_hull_meV_per_atom": 83, "magnetic_order": "none"}, "notes_on_the_results": {"notes": ["The plasma frequency is 5.67 eV at 4° from c, 5.50 along b and 4.68 at 4° from the normal to the bc plane, with a root mean square of 5.30. On their own k-mesh, these sums have 0.54 states per eV and atom at the Fermi level.", "The resistivity times λ is 11.9 × 10⁻¹⁶ Ω m² along c, 11.9 along b and 15.5 normal to the bc plane, with a harmonic mean of 12.9."]}, "run_times": {"this_property": ["r²SCAN single point with band energies (5 atoms, 420 k-points, bands at 184 k-points): 37 s on 4 vCPUs (Intel Xeon).", "r²SCAN single point with band energies, 4 runs (5 atoms, 420 k-points): from 11 s (bands at 472 k-points) to 21 s (bands at 1,412 k-points) on 16 vCPUs (Intel Xeon), summing to 61 s.", "BoltzTraP2, band interpolation and Boltzmann transport, 3 runs (5 atoms, 4 bands): from 12 s (184 irreducible k-points) to 15 s (1,412 irreducible k-points) on 4 vCPUs (Intel Xeon), summing to 39 s.", "Together these used 21 vCPU-minutes."]}}